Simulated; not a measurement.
{"formula": "BeTe", "space_group": "F-43m", "property": "the elastic constants, and the bulk, shear and Young's moduli, in HSE06+D3", "method": {"name": "small strains in HSE06, starting from the crystal as relaxed in HSE06+D3", "program": "dft", "run_in": "HSE06+D3", "as_run": ["The DFT code strained the relaxed crystal in HSE06+D3. Its stresses are corrected for a coarse k-mesh by runs of r²SCAN+rVV10."], "in_general": "The crystal is relaxed in HSE06, with D3 dispersion if its ground state is in HSE06+D3 or has layers, chains or molecules, and strained slightly along each independent direction, in its magnetic order. Each cell's atoms are relaxed on a coarse k-mesh, and r²SCAN's change of stress on a fine one corrects for that, except in magnetic, correlated or nearly gapless insulators. The moduli are Hill's means at 0 K. The DFT code relaxes the crystal and each strained cell's atoms, and gives the stresses. Our own scripts combine them and fit the constants."}, "notes": ["The DFT code strained the relaxed crystal in HSE06+D3. Its stresses are corrected for a coarse k-mesh by runs of r²SCAN+rVV10."], "structure": {"cell": {"a": 5.542}, "sites": [["Be", "4a", 0, 0, 0], ["Te", "4c", 0.25, 0.25, 0.25]], "relaxed_in": "HSE06+D3", "starting_structure": "a calculated one from the Materials Project"}, "values": {"bulk_modulus_in_HSE06+D3_in_GPa": 67, "shear_modulus_in_HSE06+D3_in_GPa": 47, "Young's_modulus_in_HSE06+D3_in_GPa": 114}, "notes_on_the_results": {"notes": ["Elastic constants in GPa (atoms relaxed under strains of about 1%): C₁₁ = 112, C₁₂ = 44.1, C₄₄ = 58.9.", "A polycrystal, by Hill's mean: bulk modulus 66.6 GPa, shear modulus 47.1 GPa, Young's modulus 114 GPa, Poisson's ratio 0.21.", "Held at the hybrid's lattice and not its own, and with its atoms relaxed, r²SCAN+rVV10 gives a bulk modulus of 74.1 GPa and a shear modulus of 46.0 GPa."]}, "run_times": {"this_calculation": ["r²SCAN+rVV10 relaxation in a fixed cell for the elastic constants, 3 runs (2 atoms, 432 k-points): from 2 s (1 step) to 10 s (3 steps) on 4 vCPUs (Intel Xeon), summing to 20 s.", "HSE06+D3 relaxation in a fixed cell for the elastic constants, 2 runs (2 atoms, 5×5×5 k-mesh, 2 steps): 9 to 27 s each on 16 vCPUs (Intel Xeon).", "r²SCAN+rVV10 single point for the elastic constants, 4 runs (2 atoms): from 2 s (5×5×5 k-mesh) to 5 s (432 k-points) on 4 vCPUs (Intel Xeon), summing to 15 s.", "Together these used 12 vCPU-minutes."]}}